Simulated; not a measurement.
{"formula": "SnS2", "space_group": "P-3m1", "property": "point defect", "of": {"defect": "P on S's site"}, "method": {"name": "HSE06 supercell at one k-point, with the atoms held where r²SCAN+rVV10 left them after a search in PBEsol, and corrected for its size", "program": "VASP 6.6.1, with our DFT code for the band gap and the permittivities, and pydefect 0.10.1 for the correction", "known_error": "Only two deep acceptors' levels were checked, which were 0.06 and 0.13 eV deeper than measured."}, "notes": ["Charges from +3 to −1 were calculated, in a supercell of 54 atoms whose images lie 11.0 Å apart. There, at one mean-value k-point, away from Γ, VASP relaxed 14 defect structures with PBEsol, and then, with r²SCAN+rVV10, the best at each charge that the defect held. A relaxation stops, often at its first step in the second functional, once it is predicted to gain under 4 meV more in the first or 8 meV in the second, and that gain is counted. One that runs out of steps may have up to 50 meV left. The size correction (after Kumagai and Oba) uses a static permittivity of 5.6 to 17.0 by axis.", "The remaining notes are on the crystal's structure and ground state.", "The gap in r²SCAN+rVV10 is typically 20 to 30% too narrow, by our tests."], "caution": "Some of these results are doubtful; see the notes after them.", "structure": {"cell": {"a": 3.661, "c": 5.965}, "sites": [["Sn", "1a", 0, 0, 0], ["S", "2d", "1/3", "2/3", 0.2455]], "relaxed_in": "r²SCAN+rVV10", "starting_structure": "a measured one from the Crystallography Open Database"}, "values": {"host_band_gap_eV": 2.32, "stable_charges": [3, -1], "further_charges_may_be_stable": true, "transition_levels": [{"charges": "+3/-1", "above_valence_band_eV": 1.33, "below_conduction_band_eV": 0.98}]}, "ground_state": {"method": "r²SCAN+rVV10", "program": "our DFT code", "energy_above_hull_meV_per_atom": 0, "magnetic_order": "none"}, "notes_on_the_results": {"notes": ["VASP then ran HSE06 on five of the defect's structures and on the perfect cell, with the atoms held. Those are the states that were stable in r²SCAN or might become so, and the hybrid hasn't tested any other charge. The valence-band top is the perfect cell's highest level, moved by r²SCAN's step from its k-point to the true top, and the gap of 2.3 eV is HSE06's by our DFT code. These values leave out spin–orbit coupling, which hardly changes the ground state's gap.", "As the Fermi level rises through the gap, the defect's charge goes from +3 to −1. (+3/−1) lies 1.33 eV above the valence-band top and 0.98 eV below the conduction-band bottom. It takes more than one electron at once (negative U), and there the charge +2 lies 0.41 eV higher, +1 lies 0.10 eV higher and 0 lies 0.19 eV higher.", "Counting from the valence-band top, the study from r²SCAN+rVV10's energies, in the same gap, has (+3/−1) at 1.28 eV.", "At a charge of −1, it has 3 Sn at 2.55 Å, where S had 3 Sn at 2.57 Å. At a charge of +3, it has 2 S at 2.13 Å, where S had 3 Sn at 2.57 Å (of which 3 Sn are now 2.83 to 3.89 Å away), and lies 1.4 Å off the site.", "No charge more positive than +3 was calculated, though it may reach one, so a level may be missing. Only the nearest neighbours are listed, so longer bonds may be left out."]}, "run_times": {"this_property": ["Our DFT code, r²SCAN single point, 2 runs (3 atoms): 3 s (196 k-points) and 4 s (700 k-points) on 4 vCPUs.", "Our DFT code, r²SCAN single point with band energies, 4 runs (3 atoms): from 3 s (196 k-points, bands at 32 k-points) to 7 s (288 k-points, bands at 4 k-points) on 4 vCPUs, summing to 18 s.", "Our DFT code, HSE06 single point with band energies (3 atoms, 196 k-points, bands at 3 k-points): 13 s on 16 vCPUs (AMD EPYC).", "Our DFT code, r²SCAN DFPT Γ-point phonons, permittivity and Born charges with their ground state (3 atoms, 243 k-points, further k-points of its own for the field's response): 20 s on 4 vCPUs (AMD EPYC).", "pydefect, finite-size charge corrections, 19 runs: 2 to 4 s each on 4 vCPUs, summing to 49 s.", "Its runs, timed or not, include those on the perfect crystal, and the semilocal search for the defect's structures."]}}